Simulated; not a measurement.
{"title": "Cr dissolved in hexagonal MoC", "series": ["Cr in conducting carbides, between the sites", "Cr in conducting carbides, on a metal's site", "Guests in hexagonal MoC, between the sites", "Guests in hexagonal MoC, on the Mo site"], "method": "Plane-wave PAW DFT in our DFT code, in a neutral periodic cell of the ideal crystal, of fixed size, at 0 K, with no zero-point energy or spin–orbit coupling. The learned potential PET-OMat-S 1.0 proposed starting structures, and gives none of the values. r²SCAN relaxed them with quicker settings: a 2×2×2 k-mesh, a smearing of 0.2 eV, coarser grids, larger cores for a host's late metals, and plane waves that fade out around 390 eV. r²SCAN's energies are single points at those structures, on a 6×6×6 mesh (interpolated from a coarser one) with that cutoff at 510 eV and a search for lower electronic and magnetic states, and are extrapolated from a smearing of 0.1 eV to none. PBEsol, RPBE and optB86b-vdW gave single points on the coarse mesh, with spin only where r²SCAN has moments and with those structures stretched to each one's own lattice, and take r²SCAN's correction for the mesh.", "definitions": "A solution energy is that of putting one guest atom in the crystal, and is positive where that costs energy. The guest comes from body-centred cubic Cr, begun antiferromagnetic, whose atoms' moments, in μB, are 2.5 in r²SCAN, 0.0 in PBEsol, 1.4 in RPBE and 0.8 in optB86b-vdW. A removed host atom goes to a reservoir at either of two limits. Each is where the host meets that pure element (body-centred cubic Mo; diamond) or, if that comes first, where the other element's vacancies cost nothing. Each method has its own limits, which are named as in r²SCAN. These are outer bounds, which ignore antisites, the host's other compounds and any that the guest would form. A relaxation volume is by how much the defect would swell the crystal at a fixed shape (which the bulk modulus also assumes), from the cell's pressure. The strain energy is roughly what that swelling would take off the solution energy, and hasn't been taken off. A route's highest saddle includes the making of any vacancy, and so is its activation energy in equilibrium, along its easiest direction. Routes and sites that aren't listed aren't compared, and may be lower.", "known_errors": "These solution energies haven't been checked against measurements. Interstitials' barriers in compounds haven't been checked against measurements. In compounds, activation energies were on average 51% off the measured ones, and 9 of 10 were too high. That misses our mark for the values. In tests, a final mesh 1.6 times as dense moved 9 solution energies by 0.03 eV on average (0.9% of their size, and 0.06 eV at most). Cells of twice the size moved 15 solution energies by 0.05 eV on average (1.4% of their size, and 0.19 eV at most). VASP in our DFT code's place moved 9 solution energies by 0.01 eV on average (0.3% of their size, and 0.03 eV at most).", "host": {"name": "hexagonal MoC", "structure": "WC type", "space_group": "P-6m2 (187)", "r²SCAN lattice constants, Å": [2.912, 2.912, 2.817], "r²SCAN bulk modulus, GPa": 365, "supercell": "128 sites, at least 11.27 Å from their images", "formation energy, eV per atom": {"r²SCAN": -0.21, "PBEsol": -0.22, "RPBE": -0.18, "optB86b-vdW": -0.22}, "r²SCAN mean Bader charges, e": {"Mo": 1.34, "C": -1.34}, "r²SCAN chemical potentials, in eV from the pure elements'": {"Mo-rich": {"Mo": 0.0, "C": -0.43}, "C-rich": {"Mo": -0.43, "C": 0.0}}}, "sites": {"on the Mo site": {"solution energy, eV": {"against pure Mo": {"r²SCAN": 1.0, "PBEsol": 0.67, "RPBE": 0.66, "optB86b-vdW": 0.66}, "Mo-rich": {"r²SCAN": 1.0, "PBEsol": 0.67, "RPBE": 0.66, "optB86b-vdW": 0.66}, "C-rich": {"r²SCAN": 0.57, "PBEsol": 0.22, "RPBE": 0.3, "optB86b-vdW": 0.21}}, "agreement": "r²SCAN, PBEsol, RPBE and optB86b-vdW put its value against pure Mo from 0.66 to 1.00 eV, a spread of 34% of r²SCAN's value.", "in r²SCAN": {"guest's nearest atoms' distances, Å": {"C": [2.15, 2.15, 2.15, 2.15, 2.15, 2.15], "Mo": [2.79, 2.79]}, "guest's Bader charge, e": 1.17, "guest's Bader volume, Å³": 8.7, "guest's moment, μB": 0.0, "relaxation volume, Å³": -3.7, "those distances in the perfect crystal, Å": {"C": [2.19, 2.19, 2.19, 2.19, 2.19, 2.19], "Mo": [2.82, 2.82]}, "guest's distance from the site, Å": 0.0, "largest move of a host atom, Å": 0.04, "strain energy of the fixed cell, eV": 0.01, "atoms around the guest (x y z from it, Å)": "C -1.43 -0.82 -1.38; C 1.43 -0.82 1.38; C -1.43 -0.82 1.38; C 1.43 -0.82 -1.38; C 0.00 1.65 1.38; C 0.00 1.65 -1.38; Mo 0.00 0.00 -2.79; Mo 0.00 0.00 2.79; Mo -2.89 0.00 0.00; Mo -1.45 -2.51 0.00; Mo -1.45 2.51 0.00; Mo 1.45 2.51 0.00; Mo 1.45 -2.51 0.00; Mo 2.89 0.00 0.00"}}, "added, as an interstitial": {"solution energy, eV": {"r²SCAN": 6.76, "PBEsol": 6.28, "RPBE": 6.32, "optB86b-vdW": 6.33}, "agreement": "r²SCAN, PBEsol, RPBE and optB86b-vdW put it from 6.28 to 6.76 eV, a spread of 7% of r²SCAN's value.", "in r²SCAN": {"form": "The guest lies off the sites, 0.93 Å from the nearest. Empty or shared site: C (0.9 Å from the guest). An atom of C (2.2 Å from the guest) lies off the sites, 1.58 Å from an atom of C.", "guest's nearest atoms' distances, Å": {"C": [2.14, 2.15, 2.18], "Mo": [2.25, 2.25, 2.25, 2.25]}, "guest's Bader charge, e": 0.4, "guest's Bader volume, Å³": 9.2, "guest's moment, μB": 0.0, "relaxation volume, Å³": 13.2, "atoms around the guest (x y z from it, Å)": "C 1.43 1.59 0.00; C -1.48 1.56 0.00; C 1.45 -1.62 0.00; Mo -1.65 -0.09 1.53; Mo -1.65 -0.09 -1.53; Mo 1.60 -0.04 1.59; Mo 1.60 -0.04 -1.59; Mo -0.03 2.43 1.41; Mo -0.03 2.43 -1.41; Mo -0.06 -2.56 1.44; Mo -0.06 -2.56 -1.44; C -0.05 -0.93 2.85; C -0.05 -0.93 -2.85; C 2.90 -0.98 0.00; C -3.00 -0.93 0.00", "strain energy of the fixed cell, eV": 0.15}}}, "compared": {"Mo-rich": {"lowest of these sites": {"r²SCAN": "Mo site", "PBEsol": "Mo site", "RPBE": "Mo site", "optB86b-vdW": "Mo site"}, "each route's highest saddle over the guest on its lowest site, eV": {"as an interstitial": {"r²SCAN": 7.41, "PBEsol": 7.27, "RPBE": 7.19, "optB86b-vdW": 7.26}, "by Mo vacancies": {"r²SCAN": 8.87, "PBEsol": 9.39, "RPBE": 8.48, "optB86b-vdW": 9.12}}, "lowest of these routes": {"r²SCAN": "as an interstitial", "PBEsol": "as an interstitial", "RPBE": "as an interstitial", "optB86b-vdW": "as an interstitial"}}, "C-rich": {"lowest of these sites": {"r²SCAN": "Mo site", "PBEsol": "Mo site", "RPBE": "Mo site", "optB86b-vdW": "Mo site"}, "each route's highest saddle over the guest on its lowest site, eV": {"as an interstitial": {"r²SCAN": 7.83, "PBEsol": 7.72, "RPBE": 7.56, "optB86b-vdW": 7.71}, "by Mo vacancies": {"r²SCAN": 8.45, "PBEsol": 8.94, "RPBE": 8.11, "optB86b-vdW": 8.67}}, "lowest of these routes": {"r²SCAN": "as an interstitial", "PBEsol": "as an interstitial", "RPBE": "as an interstitial", "optB86b-vdW": "as an interstitial"}}}, "run_times": ["r²SCAN relaxation of the perfect supercell, in our DFT code (128 atoms): 54 s on 16 vCPUs (AMD EPYC).", "r²SCAN single points at the full cutoff, on the fine mesh with a search for lower electronic states, and on the coarse mesh, in our DFT code (128 atoms): 853 s on 16 vCPUs (AMD EPYC).", "single points in PBEsol, RPBE, optB86b-vdW, in our DFT code (128 atoms): 249 s on 8 vCPUs (AMD EPYC).", "relaxations of a reference crystal or molecule in each functional, in our DFT code, 8 runs (1 to 8 atoms): 5 to 45 s each on 8 vCPUs (AMD EPYC).", "a search for single sites' forms with the learned potential PET-OMat-S 1.0, which only proposes structures (128 atoms): 58 s on 4 vCPUs (AMD EPYC).", "r²SCAN relaxations of one site, in our DFT code (128 atoms): 555 s on 8 vCPUs (Intel Xeon Platinum 8259CL).", "r²SCAN single points at the full cutoff, on the fine mesh with a search for lower electronic states, and on the coarse mesh, in our DFT code, 5 runs (128 to 129 atoms): 34 to 53 s each on one H100.", "single points in PBEsol, RPBE, optB86b-vdW, in our DFT code, 2 runs (128 to 129 atoms): 14 to 46 s each on one H100.", "a search for forms and paths with the learned potential PET-OMat-S 1.0, which only proposes structures (129 atoms): 1,617 s on 8 vCPUs (AMD EPYC).", "a stretch of the search for the lowest path, which is many r²SCAN relaxations and elastic bands, in our DFT code (129 atoms): 841 s on one H100."]}